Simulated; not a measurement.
{"property": "binding energies and charge levels of a defect pair", "host": "bulk hexagonal BN", "formula": "BN", "space_group": "P6_3/mmc", "defect": "B on a site of N next to B on a site of N", "symbol": "B_N–B_N", "method": "The defects' values and the gaps are calculated by DFT, and not measured. The main ones are the hybrid HSE06's, with PBE0's and r²SCAN's beside them where those were obtained. The program is the DFT code, a plane-wave PAW code, at 420 eV, with one mean-value k-point in each supercell. In every functional the cell is held at the measured lattice, and the host's sites and the distances between them are r²SCAN's. At each charge r²SCAN relaxed many starts in the small cell (sites, bonds made or broken, spins and random moves), and the best of those in the main cell. HSE06 then relaxed the best few at the charges that might be stable, with further starts where a carrier might settle on one atom. PBE0, whose gap is wider, relaxed HSE06's lowest states again. Charged cells have Kumagai and Oba's correction (Phys. Rev. B 89, 195205), by our own code, with the static permittivity. Band edges are the perfect crystal's in the same functional, a hybrid's from a coarse mesh plus r²SCAN's change to a fine one, and they aren't shifted to the measured gap. As a check of the size, r²SCAN's lowest structures were relaxed again in the large cell. There is no spin–orbit coupling, dispersion term or vibrational energy. Each run's spin is collinear and fixed. Open shells with no net spin were tried only on dangling bonds in a covalent crystal, or where some moments had turned over by themselves. Holes on separate anions were mostly tried only with parallel spins, so their net spin is undecided.", "known_error": "Against 60 measured levels of pairs, most of them in Si and none a deep one in an oxide, this method's HSE06 missed by 0.09 eV on average and by at most 0.42, so close levels or spins may be in the wrong order, and 14 of the 60 came out metastable or at or beyond a band's edge. Against 18 measured binding energies HSE06 missed by 0.21 eV on average and by at most 0.74, nearly always binding too strongly. Other functionals' values weren't checked against measurements. Levels in wide-gap oxides and nitrides are probably less sure, since they move with the share of exact exchange. The large cell moved about 95% of r²SCAN's levels and bindings by 0.09 eV or less, though it tends to move a layered host's further. Searching 61 defects again, with three times the random moves, found a lower state in HSE06 for 5 of them, by 0.2 to 0.5 eV, and at 7 of 183 stable charges.", "definitions": "The two parts are nearest neighbours of their kinds of site, and an interstitial lies beside its partner or on an atom beside it. A binding energy is the separate parts' energy less the pair's, so it's positive where they attract. At a fixed charge the parts share it in the cheapest way that their counted states allow, which may leave a hole (h⁺) or an electron (e⁻) to the crystal. At a given Fermi level each has its own stable charge, and electrons come and go at that level. A neutral defect is the lowest of its neutral state and its charged ones with their carriers given to the crystal, at the band's edge or self-trapped. Each charge has the lowest sites, shape and spin that were found for it, so a level may join states on unlike sites. Levels are thermodynamic. Stable charges, structures and unlabelled values are HSE06's. A level at or just beyond an edge is of a localised state, and may lie inside the real gap, above all where HSE06's is too narrow. Another functional's values are for the same charges, from its own valence band, and may lie outside its own gap. They're left out where no such state was obtained in it, or its lowest isn't counted. A state isn't counted if a carrier has over 30% of its weight spread on the far half of the atoms, so shallow, hydrogen-like levels are missing, and such a donor or acceptor shows as charged across the gap. Nor is one in which the host breaks down at an extreme charge, by joining its anions with more holes than the parts bring or by further atoms leaving their sites, though most that have a milder charge's shape do count, as do most pairs with v_O at +2. Such states weren't searched in full. A state's energy is its cell's less the perfect cell's, with its electrons exchanged at the valence band's top and no reservoir for its atoms. Its nearest atoms are in Å from its middle. An atom's moment is the spin in its share of the cell, which can be a neighbour's dangling bond's. A small v is a vacancy.", "notes_with_values_in_HSE06_unless_they_name_another_method": ["Some of these results are doubtful; see the notes after them."], "band_gap_eV": {"HSE06": 5.55, "PBE0": 6.3, "r2SCAN": 4.79}, "binding_energies": {"at_fixed_charge": [{"reaction": "B_N(0) + B_N(+1) → B_N–B_N(+1)", "binding_eV": {"HSE06": 3.37, "PBE0": 3.36, "r2SCAN": 3.51, "r2SCAN_in_the_large_cell": 3.43}}, {"reaction": "B_N(0) + B_N(0) → B_N–B_N(0)", "binding_eV": {"HSE06": 3.16, "PBE0": 3.15, "r2SCAN": 3.41, "r2SCAN_in_the_large_cell": 3.31}}, {"reaction": "B_N(-1) + B_N(0) → B_N–B_N(-1)", "binding_eV": {"HSE06": 2.66, "PBE0": 2.65, "r2SCAN": 2.88, "r2SCAN_in_the_large_cell": 2.78}}, {"reaction": "B_N(-1) + B_N(-1) → B_N–B_N(-2)", "binding_eV": {"HSE06": 1.07, "PBE0": 1.06, "r2SCAN": 1.21, "r2SCAN_in_the_large_cell": 1.08}}], "by_fermi_level_in_HSE06": [{"fermi_level": "the valence band's top", "reaction": "B_N(+1) + B_N(+1) + e⁻ → B_N–B_N(+1)", "binding_eV": {"HSE06": 2.78}}, {"fermi_level": "mid-gap", "reaction": "B_N(0) + B_N(0) → B_N–B_N(0)", "binding_eV": {"HSE06": 3.16}}, {"fermi_level": "the conduction band's bottom", "reaction": "B_N(-2) + B_N(-2) → B_N–B_N(-2) + 2 e⁻", "binding_eV": {"HSE06": -0.73}}], "between_neutral_defects_in_HSE06": {"binding_eV": {"HSE06": 3.16}, "with_their_carriers_in_the_crystal": []}}, "stable_charges_in_HSE06": [1, 0, -1, -2], "charge_transition_levels": [{"transition": "(+1/0)", "above_valence_band_eV": {"HSE06": 0.8, "PBE0": 1.16, "r2SCAN": 0.38, "r2SCAN_in_the_large_cell": 0.37}, "below_conduction_band_in_HSE06_eV": 4.76}, {"transition": "(0/-1)", "above_valence_band_eV": {"HSE06": 3.88, "PBE0": 4.26, "r2SCAN": 3.27, "r2SCAN_in_the_large_cell": 3.32}, "below_conduction_band_in_HSE06_eV": 1.67}, {"transition": "(-1/-2)", "above_valence_band_eV": {"HSE06": 4.96, "PBE0": 5.34, "r2SCAN": 4.41, "r2SCAN_in_the_large_cell": 4.48}, "below_conduction_band_in_HSE06_eV": 0.59}], "parts_alone": {"B_N": {"stable_charges_in_HSE06": [1, 0, -1, -2], "charge_transition_levels": [{"transition": "(+1/0)", "above_valence_band_eV": {"HSE06": 0.59, "PBE0": 0.96, "r2SCAN": 0.28, "r2SCAN_in_the_large_cell": 0.26}, "below_conduction_band_in_HSE06_eV": 4.96}, {"transition": "(0/-1)", "above_valence_band_eV": {"HSE06": 3.37, "PBE0": 3.75, "r2SCAN": 2.74, "r2SCAN_in_the_large_cell": 2.78}, "below_conduction_band_in_HSE06_eV": 2.18}, {"transition": "(-1/-2)", "above_valence_band_eV": {"HSE06": 4.65, "PBE0": 5.03, "r2SCAN": 4.09, "r2SCAN_in_the_large_cell": 4.06}, "below_conduction_band_in_HSE06_eV": 0.9}]}}, "states": [{"method": "HSE06", "charge": 2, "stable_for_fermi_levels_eV": null, "net_spin_μB": 0, "structure": "One B lies between the sites, with 1 N at 1.46 Å and 2 B at 1.49 to 1.97 Å. One B lies 0.43 Å from a 3-fold site of N, with 4 B at 1.49 to 1.67 Å. A 3-fold site of N is empty, 3.07 Å from the B and 2.32 Å from the B. Those two atoms are 1.49 Å apart.", "energy_eV": {"HSE06": 466.978}, "of_which_Kumagai_Oba_correction_eV": 1.351}, {"method": "HSE06", "charge": 1, "stable_for_fermi_levels_eV": [0.0, 0.8], "net_spin_μB": 1, "structure": "One B lies 0.37 Å from a 3-fold site of N, with 4 B at 1.57 to 1.81 Å. One B lies 0.34 Å from a 3-fold site of N, with 4 B at 1.57 to 1.81 Å. Those two atoms are 1.81 Å apart. Its largest moments, in μB, are 0.25 on B, 0.25 on B and 0.13 on B.", "energy_eV": {"HSE06": 465.935}, "of_which_Kumagai_Oba_correction_eV": 0.341, "nearest_atoms": ["B -0.45 -0.78 0.01", "B 0.45 0.78 -0.01", "B 1.08 -0.63 -0.29", "B -1.97 -0.24 0.14", "B -0.77 1.85 0.13", "B 2.01 1.64 -0.09", "B -0.42 -2.57 -0.08"], "next_state_found": {"method": "HSE06", "higher_by_eV": {"HSE06": 0.23}, "net_spin_μB": 1, "structure": "One B lies 0.33 Å from a 3-fold site of N, with 4 B at 1.57 to 1.82 Å. One B lies 0.37 Å from a 3-fold site of N, with 4 B at 1.57 to 1.82 Å. Those two atoms are 1.82 Å apart. Its largest moments, in μB, are 0.26 on B, 0.26 on B and 0.13 on B."}}, {"method": "HSE06", "charge": 0, "stable_for_fermi_levels_eV": [0.8, 3.88], "net_spin_μB": 0, "structure": "One B lies 0.43 Å from a 3-fold site of N, with 4 B at 1.53 to 1.77 Å. One B lies 0.40 Å from a 3-fold site of N, with 4 B at 1.53 to 1.76 Å. Those two atoms are 1.73 Å apart.", "energy_eV": {"HSE06": 466.73}, "of_which_Kumagai_Oba_correction_eV": 0, "nearest_atoms": ["B -0.43 -0.75 -0.01", "B 0.43 0.75 0.01", "B 1.06 -0.62 0.31", "B -1.95 -0.22 -0.08", "B -0.77 1.83 -0.08", "B 1.97 1.60 0.13", "B -0.40 -2.51 0.12"], "next_state_found": {"method": "HSE06", "higher_by_eV": {"HSE06": 0.27}, "net_spin_μB": 0, "structure": "One B lies 0.41 Å from a 3-fold site of N, with 4 B at 1.53 to 1.77 Å. One B lies 0.41 Å from a 3-fold site of N, with 4 B at 1.53 to 1.77 Å. Those two atoms are 1.74 Å apart."}}, {"method": "HSE06", "charge": -1, "stable_for_fermi_levels_eV": [3.88, 4.96], "net_spin_μB": 1, "structure": "One B lies 0.39 Å from a 3-fold site of N, with 4 B at 1.56 to 1.82 Å. One B lies 0.44 Å from a 3-fold site of N, with 4 B at 1.56 to 1.82 Å. Those two atoms are 1.82 Å apart. Its largest moments, in μB, are 0.19 on B, 0.18 on B, 0.13 on B and 0.13 on B.", "energy_eV": {"HSE06": 470.608}, "of_which_Kumagai_Oba_correction_eV": 0.333, "nearest_atoms": ["B 0.45 0.79 -0.01", "B -0.45 -0.79 0.01", "B 0.97 -0.57 -0.59", "B -1.95 -0.23 -0.09", "B -0.76 1.83 -0.09", "B 1.91 1.61 -0.17", "B -0.44 -2.47 -0.17"], "next_state_found": {"method": "HSE06", "higher_by_eV": {"HSE06": 0.24}, "net_spin_μB": 1, "structure": "One B lies 0.42 Å from a 3-fold site of N, with 4 B at 1.56 to 1.83 Å. One B lies 0.43 Å from a 3-fold site of N, with 4 B at 1.56 to 1.83 Å. Those two atoms are 1.83 Å apart. Its largest moments, in μB, are 0.19 on B, 0.19 on B, 0.12 on B and 0.12 on B."}}, {"method": "HSE06", "charge": -2, "stable_for_fermi_levels_eV": [4.96, 5.55], "net_spin_μB": 0, "structure": "One B lies 0.46 Å from a 3-fold site of N, with 4 B at 1.59 to 1.90 Å. One B lies 0.50 Å from a 3-fold site of N, with 4 B at 1.58 to 1.90 Å. Those two atoms are 1.90 Å apart.", "energy_eV": {"HSE06": 475.566}, "of_which_Kumagai_Oba_correction_eV": 1.33, "nearest_atoms": ["B 0.48 0.82 -0.01", "B -0.48 -0.82 0.01", "B 0.89 -0.52 -0.74", "B -1.94 -0.25 -0.27", "B -0.74 1.82 -0.28", "B 1.88 1.61 -0.20", "B -0.45 -2.44 -0.19"], "next_state_found": {"method": "HSE06", "higher_by_eV": {"HSE06": 0.19}, "net_spin_μB": 0, "structure": "One B lies 0.49 Å from a 3-fold site of N, with 4 B at 1.59 to 1.93 Å. One B lies 0.50 Å from a 3-fold site of N, with 4 B at 1.59 to 1.93 Å. Those two atoms are 1.93 Å apart."}}, {"method": "HSE06", "charge": -3, "stable_for_fermi_levels_eV": null, "net_spin_μB": 1, "structure": "One B lies 0.73 Å from a 3-fold site of N, with 4 B at 1.61 to 1.91 Å. One B lies 0.73 Å from a 3-fold site of N, with 4 B at 1.61 to 1.91 Å. Those two atoms are 2.73 Å apart. Its largest moments, in μB, are 0.24 on B, 0.22 on B and 0.22 on B.", "energy_eV": {"HSE06": 482.238}, "of_which_Kumagai_Oba_correction_eV": 2.874}], "search": {"charges_tried": [-6, -5, -4, -3, -2, -1, 0, 1, 2], "r2SCAN_relaxations_in_the_small_cell": 309, "r2SCAN_relaxations_in_the_main_cell": 36, "HSE06_relaxations": 17}, "host_crystal": {"lattice": "measured (Wyckoff, Crystal Structures, volume 1, 1963), with the atoms relaxed in r²SCAN", "primitive_cell_Å": ["2.5040 0.0000 0.0000", "-1.2520 2.1685 0.0000", "0.0000 0.0000 6.6610"], "atoms_Å": ["B 0.0000 1.4457 1.6652", "B 1.2520 0.7228 4.9958", "N 0.0000 1.4457 4.9958", "N 1.2520 0.7228 1.6652"], "static_permittivity_in_r2SCAN_xx_yy_zz": [6.2, 6.2, 3.1], "supercells": {"small": {"atoms": 96, "nearest_image_Å": 10}, "main": {"atoms": 168, "nearest_image_Å": 12.8, "matrix": [[-2, 3, -1], [-2, 3, 1], [5, 3, -1]], "k_point": [0.23, 0.27, 0.25]}, "large": {"atoms": 344, "nearest_image_Å": 15.9}}}, "notes_on_the_results": {"notes_with_values_in_HSE06_unless_they_name_another_method": ["B_N–B_N(+2) has a state in which atoms of the host have joined or left their sites to take the further holes, which isn't counted. It would lie under the less positive charges for a Fermi level below 0.13 eV.", "B_N(+1) has moved even the far atoms by 0.3 Å, so its energy may depend on the cell.", "B_N(+2) has a state in which atoms of the host have joined or left their sites to take the further holes, which isn't counted. It would lie under the less positive charges for a Fermi level below 0.08 eV."]}, "run_times": ["search of many r²SCAN relaxations, four at a time, in the small cell, 11 runs (96 atoms): 193 to 884 s each on 16 vCPUs (AMD EPYC).", "r²SCAN relaxation, in the main cell, 37 runs: 25 to 163 s each on 8 vCPUs (AMD EPYC, Intel Xeon).", "HSE06 band edges, in the primitive cell (4 atoms): 6 s on 32 vCPUs (AMD EPYC).", "r²SCAN band edges, in the primitive cell, 2 runs (4 atoms): 7 s each on 32 vCPUs (AMD EPYC).", "HSE06 relaxation, in the main cell, 18 runs: 5 to 17 s each on one H100.", "HSE06 relaxation, in the main cell, which ended unfinished: 21 s on one H100.", "r²SCAN relaxation, in the large cell, 5 runs: 4 to 8 s each on one H100.", "PBE0 relaxation, in the main cell, 5 runs: 5 to 6 s each on one H100.", "PBE0 band edges, in the primitive cell (4 atoms): 7 s on 32 vCPUs (AMD EPYC).", "PBE0 relaxation, in the main cell, which ended unfinished: 17 s on one H100."]}